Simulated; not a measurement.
{"formula": "PbCm2Si2S8", "space_group": "Cc", "property": "electric field gradients and quadrupole couplings", "method": {"name": "r²SCAN", "program": "dft", "known_error": "In our tests on 74 crystals, none a known magnet or with a U, 83 quadrupole couplings lay typically 10% from the measured ones, but small ones can be far off, and in four salts with nearly degenerate d orbitals Fe's Mössbauer splittings were mostly 1.6 to 3 times too large."}, "notes": ["The gradients are for atoms at rest. Vzz is the tensor's principal value of largest size. A coupling is the size of eQVzz/h, for the isotope's tabulated quadrupole moment Q (Stone, IAEA, INDC(NDS)-0833, 2021). A site's number counts its element's sites in the structure's order.", "Spin–orbit coupling is left out, which can move the gradients at and beside Pb and Cm. In our tests it moved some heavy elements' by next to nothing, and Bi's in Bi₂Se₃ by over half.", "We haven't compared a gradient at Pb with measurement, so the known error doesn't cover it.", "The gradients are those of the magnetic state, whose order, uneven filling of the orbitals or slight distortion can give a site a gradient or an asymmetry that the structure's symmetry forbids. Where it makes a site's atoms differ, the largest is given. An NQR line leaves out the hyperfine field of that order, which would split it.", "The remaining notes are on the crystal's structure and ground state.", "Nearly all the compounds of Cm from which the hull is built are copies of like elements' compounds, so a missing competing phase is likelier than usual.", "The gap in r²SCAN is typically 20 to 30% too narrow, by our tests.", "With spin–orbit coupling a gap in r²SCAN is usually too narrow, so it needn't be nearer the real one than the gap without.", "r²SCAN can choose the wrong magnetic order, or give one to a crystal that really has none."], "caution": "Some of these results are doubtful; see the notes after them.", "values": {"sites": {"Pb": {"Vzz_1e21_V_per_m2": 18.9, "asymmetry": 0.45}, "Cm1": {"Vzz_1e21_V_per_m2": null}, "Cm2": {"Vzz_1e21_V_per_m2": null}, "Si1": {"Vzz_1e21_V_per_m2": 0.88, "asymmetry": 0.42}, "Si2": {"Vzz_1e21_V_per_m2": -0.58, "asymmetry": 0.9}, "S1": {"Vzz_1e21_V_per_m2": 7.72, "asymmetry": 0.23, "Vzz_axis": "towards a neighbouring Si", "isotope": "33S", "quadrupole_coupling_size_MHz": 12.9, "highest_NQR_line_MHz": 6.53}, "S2": {"Vzz_1e21_V_per_m2": 7.05, "asymmetry": 0.69, "Vzz_axis": "towards a neighbouring Si", "isotope": "33S", "quadrupole_coupling_size_MHz": 11.8, "highest_NQR_line_MHz": 6.37}, "S3": {"Vzz_1e21_V_per_m2": 8.02, "asymmetry": 0.26, "Vzz_axis": "towards a neighbouring Si", "isotope": "33S", "quadrupole_coupling_size_MHz": 13.5, "highest_NQR_line_MHz": 6.8}, "S4": {"Vzz_1e21_V_per_m2": 9.11, "asymmetry": 0.39, "Vzz_axis": "towards a neighbouring Si", "isotope": "33S", "quadrupole_coupling_size_MHz": 15.3, "highest_NQR_line_MHz": 7.84}, "S5": {"Vzz_1e21_V_per_m2": 7.27, "asymmetry": 0.18, "Vzz_axis": "towards a neighbouring Si", "isotope": "33S", "quadrupole_coupling_size_MHz": 12.2, "highest_NQR_line_MHz": 6.13}, "S6": {"Vzz_1e21_V_per_m2": 8.16, "asymmetry": 0.36, "Vzz_axis": "towards a neighbouring Si", "isotope": "33S", "quadrupole_coupling_size_MHz": 13.7, "highest_NQR_line_MHz": 6.99}, "S7": {"Vzz_1e21_V_per_m2": 9.44, "asymmetry": 0.58, "Vzz_axis": "towards a neighbouring Si", "isotope": "33S", "quadrupole_coupling_size_MHz": 15.8, "highest_NQR_line_MHz": 8.35}, "S8": {"Vzz_1e21_V_per_m2": 7.34, "asymmetry": 0.19, "Vzz_axis": "towards a neighbouring Si", "isotope": "33S", "quadrupole_coupling_size_MHz": 12.3, "highest_NQR_line_MHz": 6.19}}}, "structure": {"cell": {"a": 15.341, "b": 9.091, "c": 10.111, "beta": 119.21}, "sites": [["Pb", "4a", 0, 0.0789, 0], ["Cm", "4a", 0.1663, 0.4396, 0.4842], ["Cm", "4a", 0.3207, 0.0983, 0.9906], ["Si", "4a", 0.0772, 0.2684, 0.7184], ["Si", "4a", 0.2534, 0.2364, 0.2613], ["S", "4a", 0.0966, 0.0588, 0.8208], ["S", "4a", 0.1086, 0.3255, 0.1756], ["S", "4a", 0.2247, 0.3502, 0.7941], ["S", "4a", 0.255, 0.016, 0.1948], ["S", "4a", 0.3229, 0.2397, 0.5017], ["S", "4a", 0.3263, 0.3654, 0.168], ["S", "4a", 0.4965, 0.0915, 0.2857], ["S", "4a", 0.4991, 0.2325, 0.9777]], "relaxed_in": "r²SCAN", "starting_structure": "a guess, made by putting other elements into another crystal's structure, with its cell estimated from like compounds, by learned potentials and a fit to DFT's volumes"}, "ground_state": {"method": "r²SCAN", "program": "dft", "energy_above_hull_meV_per_atom": 0, "magnetic_order": "ferromagnetic", "kind_of_order_is_decided_in_this_method": false}, "notes_on_the_results": {"notes": ["In 10²¹ V/m², Vzz comes out as −29.1 (asymmetry 0.39) at Cm1 and −28.5 (asymmetry 0.63) at Cm2. That isn't given as a value, since the f shell may be partly filled, and this calculation can't be relied on for which of its orbitals are filled.", "By Löwdin's projections, S4's p orbital along the axis of Vzz holds 1.38 electrons, and the two across it 1.64 each on average; S6's p orbital along the axis of Vzz holds 1.40 electrons, and the two across it 1.64 each on average; S7's p orbital along the axis of Vzz holds 1.37 electrons, and the two across it 1.64 each on average. These counts move charge from anions to cations, so they compare only between sites with like neighbours, and to about 0.03 electron. In our tests such counts followed large changes of a gradient, but not always those of about 10%.", "Where the asymmetry is near 1, Vzz's sign and axis say little.", "The remaining notes are on the crystal's structure and ground state.", "The magnetic order is undecided, since the lowest states are too close to rank with confidence."]}, "run_times": {"this_property": ["r²SCAN single point with electric field gradients (26 atoms, 72 k-points, spin-polarised): 77 s on 16 vCPUs (Intel Xeon).", "r²SCAN single point (26 atoms, 72 k-points, spin-polarised): 1.7 min on 16 vCPUs (Intel Xeon).", "Together these used 48 vCPU-minutes."]}}